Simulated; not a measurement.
{"formula": "TlSmMo2O8", "space_group": "P4/nnc", "property": "effective masses", "method": {"name": "r²SCAN without spin–orbit coupling or phonons, as the bare bands' conductivity masses, averaged over each edge's carriers at 300 K", "program": "Our DFT code and BoltzTraP2 26.3.1", "known_error": "We have no test with 4f electrons in the core, and in our tests against HSE06 with spin–orbit coupling, r²SCAN's mean masses were 8% off for the electrons of 12 semiconductors and 13% off for the holes of nine, which were mostly too light."}, "notes": ["A carrier's mass is the harmonic mean over directions.", "The distance to the next band is the least at one k-point, among the states within 0.1 eV of the edge.", "Spin–orbit coupling on its heavy atoms can change the masses markedly.", "Real 4f levels, which are left out, can lie within the gap, and then take the place of a band edge.", "Coordinates of k are in the reciprocal axes of the conventional cell.", "The remaining notes are on the crystal's structure and ground state.", "Sm is calculated as trivalent, with its 4f electrons held in the core, so their moment and levels are left out. Its PAW file is pslibrary's, regenerated with an added f projector that was set by agreement with VASP.", "Sm's empty 4f level may really lie below the conduction band, and narrow the gap.", "The gap in r²SCAN is usually too narrow, unless a real 4f level lies inside it.", "The ground state's values with spin–orbit coupling are our DFT code's without it, plus the changes that VASP finds in r²SCAN, since our DFT code can't add it with our PAW files that hold 4f electrons in the core."], "structure": {"origin_choice": 2, "cell": {"a": 6.256, "c": 9.491}, "sites": [["Tl", "2a", 0.25, 0.25, 0.25], ["Sm", "2b", 0.25, 0.25, 0.75], ["Mo", "4d", 0.25, 0.75, 0], ["O", "16k", 0.0541, 0.636, 0.1116]], "relaxed_in": "r²SCAN", "starting_structure": "a calculated one from the Materials Project"}, "values": {"electron_mass_mₑ": 1.5, "electron_masses_by_direction_mₑ": {"in the ab plane": 1.5, "along c": 1.6}, "electron_density_of_states_mass_mₑ": 2.2, "effective_density_of_conduction_states_at_300_K_per_cm3": 8e+19, "conduction_bottom_at": "near k = (0.5, 0.5, 0.25)", "distance_to_the_next_conduction_band_eV": 0.0, "hole_mass_mₑ": 2.3, "hole_masses_by_direction_mₑ": {"in the ab plane": 1.7, "along c": 8.9}, "hole_density_of_states_mass_mₑ": 4.6, "effective_density_of_valence_states_at_300_K_per_cm3": 2.5e+20, "valence_top_at": "A", "distance_to_the_next_valence_band_eV": 0.0}, "ground_state": {"method": "r²SCAN", "program": "our DFT code", "energy_above_hull_meV_per_atom": 0, "magnetic_order_without_4f_moments": "none"}, "notes_on_the_results": {"notes": ["Two bands meet at the valence top."]}, "run_times": {"this_property": ["Our DFT code, r²SCAN single point with band energies, 6 runs (24 atoms, 36 k-points): from 6 s (bands at 24 k-points) to 29 s (bands at 320 k-points) on 16 vCPUs (AMD EPYC), summing to 2.1 min.", "Our DFT code, r²SCAN single point with band energies (24 atoms, 36 k-points, bands at 2 k-points): 12 s on 4 vCPUs (AMD EPYC).", "BoltzTraP2, band interpolation and Boltzmann transport (24 atoms, 12 bands, 310 irreducible k-points): 11 s on 4 vCPUs (Intel Xeon).", "Together these used 35 vCPU-minutes."]}}